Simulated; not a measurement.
{"formula": "Tl3RhO3", "space_group": "P2_1/m", "property": "optical response and colour of a metal", "method": {"name": "r²SCAN+rVV10", "program": "dft", "known_error": "In our tests on 21 metals, its reflectance near 633 nm missed the measured one by 4 percentage points in the median, but by 19 to 28 in copper, TiN and AuAl₂, and in an earlier test by 38 in VN."}, "notes": ["The spectrum is that of independent particles, without local fields or spin–orbit coupling. The free electrons' damping isn't calculated, but taken as 0.1 eV. The transitions between bands are smeared by 0.1 eV, and their lifetimes, which would smooth peaks and dips, are left out.", "A reflectance is a flat surface's at normal incidence, and the colour is that of its mirror reflection in daylight. They and ε are means over polarisations. The film is free-standing and has that mean ε, and the sunlight is AM1.5G. The sphere is far smaller than the wavelength, and a value for a range is a mean over photon energy."], "caution": "Some of these results are doubtful; see the notes after them.", "values": {"unscreened_plasma_energy_of_free_electrons_eV": null, "polarisation_of_plasmon_and_onset": "none, as they are those of the mean ε", "lowest_plasmon_eV": null, "interband_onset_eV": null, "reflectance_percent": {"450 nm": 32, "550 nm": 31, "633 nm": 31, "650 nm": 31}, "permittivity_at_633_nm": {"ε1": 9.5, "ε2": 6.0}, "interband_ε2": {"0.5 eV": 10, "0.75 eV": 6.8, "1 eV": 7.0, "1.25 eV": 4.4, "1.5 eV": 5.6, "2 eV": 6.0, "3 eV": 7.6, "5 eV": 8.8}, "colour_CIELAB": {"L*": 63, "a*": 0, "b*": -1, "C*": 1}, "sunlight_absorbed_by_an_opaque_piece_percent": 68, "daylight_through_a_10_nm_film_percent": 49, "width_of_hyperbolic_range_eV": 0.0, "absorption_of_a_small_sphere_in_water_um2_per_um3": {"400 to 700 nm": 8.6, "700 to 1350 nm": 3.8}, "mean_interband_ε2_from_800_to_2500_nm": 6.3}, "structure": {"cell": {"a": 7.63, "b": 3.256, "c": 9.974, "beta": 91.23}, "sites": [["Tl", "2e", 0.1293, 0.25, 0.3684], ["Tl", "2e", 0.6458, 0.25, 0.8878], ["Tl", "2e", 0.6558, 0.25, 0.3475], ["Rh", "2e", 0.0925, 0.25, 0.8887], ["O", "2e", 0.096, 0.25, 0.6826], ["O", "2e", 0.0804, 0.25, 0.0971], ["O", "2e", 0.7411, 0.25, 0.1123]], "relaxed_in": "r²SCAN+rVV10", "starting_structure": "a guess, made by putting other elements into another crystal's structure, and relaxing or resizing it with learned potentials"}, "ground_state": {"method": "r²SCAN+rVV10", "program": "dft", "energy_above_hull_meV_per_atom": 0, "magnetic_order": "none"}, "notes_on_the_results": {"notes": ["In this method it is a semimetal, whose few free carriers depend on how the Fermi level is smeared. Their plasma energy comes out about 0.4 eV (0.5 along b, 0.3 at 39° from c and 0.2 at 38° from a), which is too rough to count as a value, and the plasmon gets none either.", "Up to 8 eV, the mean ε₂ of the transitions between bands has a local peak of 9.3 at 4.5 eV. It is already over 1 at 0.3 eV, the lowest energy that is looked at, so no onset is given.", "At 633 nm, depending on the polarisation, the reflectance runs from 27 to 35%, a contrast of 8 points.", "The absorption of a small sphere of it in water has no strong, clear peak between 0.5 and 5 eV, but rises to 41 μm² per μm³ by 5 eV. The sphere's plasmon needs ε₁ near −3.5 and a small ε₂.", "From 5.75 eV to 6.37 eV, ε₁ is negative for one polarisation and positive for another, and that is the widest of several such stretches. But to count as hyperbolic it has to be larger in size than ε₂ in both, and no such range is 0.05 eV wide. Within that stretch it comes nearest at 6.16 eV, where ε is −1.6 + 5.0i along b and 0.93 + 6.5i at 24° from a.", "Correlation, which makes the electrons of a narrow d band heavier, is left out, so the real plasma energies are probably lower. Local fields would change ε most for light polarised perpendicular to its chains.", "The remaining notes are on the crystal's structure and ground state.", "The ground state's bands, in r²SCAN+rVV10, touch or overlap only slightly, and that functional can close a real gap.", "Spin–orbit coupling takes the ground state's density of states at the Fermi level from 0.05 to 0.08 per eV per atom."]}, "run_times": {"this_property": ["r²SCAN+rVV10 single point with independent-particle optics (14 atoms, 240 k-points, 120-point k-mesh for the optics, 159 bands, k·p interpolation between the k-points): 21 s on 16 vCPUs (AMD EPYC)."]}}